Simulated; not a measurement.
{"formula": "TiTa2Al", "space_group": "P4/mmm", "property": "relaxed structure and formation energy", "method": {"name": "r²SCAN", "program": "dft", "known_error": "On alloys and other crystals with few anions or none in our tests, it missed measured formation enthalpies by 0.05 eV per atom and volumes by 1.5% on average. Its competing phases and elements may have used any of our builds. Put on one zero, their energies agreed within 0.13 meV per atom in nine of ten, but about one magnetic run in fifty ended in another state."}, "notes": ["A learned potential took the relaxation's first steps, and DFT finished it. No distortion of lower symmetry was looked for, except any that an order of spins or orbitals brings, so the crystal may be unstable against one.", "The values with spin–orbit coupling rest on a further run, with no atom moved. All the others leave it out.", "The hull is built from a list of measured and predicted phases of these elements, in the same method. Most of those were relaxed by a learned potential and then loosely by DFT, which in a few left the potential's cell as it was.", "In our tests the cohesive energies of 22 transition metals missed by 0.4 eV per atom on average, and a compound carries its elements' errors in proportion.", "The states at the Fermi level are averaged over about 0.1 eV.", "The formation energy is relative to ω-Ti (lower in r²SCAN than its usual form), bcc Ta and fcc Al.", "Our list of phases has no other structure of this formula, so none was compared."], "caution": "Some of these results are doubtful; see the notes after them.", "structure": {"cell": {"a": 3.923, "c": 4.439}, "sites": [["Ti", "1a", 0, 0, 0], ["Ta", "2e", 0, 0.5, 0.5], ["Al", "1c", 0.5, 0.5, 0]], "relaxed_in": "r²SCAN", "before_relaxation": {"source": "a calculated one from the Alexandria database", "space_group": "P4/mmm", "cell": {"a": 3.94, "c": 4.447}, "sites": [["Ti", "1a", 0, 0, 0], ["Ta", "2e", 0, 0.5, 0.5], ["Al", "1c", 0.5, 0.5, 0]]}}, "values": {"formation_energy_eV_per_atom": -0.192, "energy_above_hull_meV_per_atom": 72, "cohesive_energy_eV_per_atom": 6.24, "band_gap_eV": 0.0, "states_at_fermi_level_per_eV_per_atom": 1.01, "unenhanced_sommerfeld_coefficient_mJ_per_K2_per_mol_of_atoms": 2.38, "density_g_per_cm3": 10.61, "volume_Å3_per_atom": 17.08, "magnetic_order": "none", "formation_energy_with_spin_orbit_eV_per_atom": -0.189, "band_gap_with_spin_orbit_eV": 0.0, "states_at_fermi_level_with_spin_orbit_per_eV_per_atom": 1.02, "dimensions_of_bonding": 3, "is_polar": false, "nearest_neighbours_Å": {"Ta–Ta": 2.77, "Ti–Al": 2.77}, "neighbours": {"Ti": "4 Al at 2.77 Å and 8 Ta at 2.96 Å [cuboctahedron]", "Ta": "4 Ta at 2.77 Å, 4 Ti at 2.96 Å and 4 Al at 2.96 Å [cuboctahedron]", "Al": "4 Ti at 2.77 Å and 8 Ta at 2.96 Å [cuboctahedron]"}, "shortest_distances_of_other_pairs_Å": {"Ti–Ti": 3.92, "Al–Al": 3.92}, "lowest_mixture_of_other_formulas": [{"formula": "TiTaAl", "space_group": "P6_3/mmc", "share_of_atoms": 0.75, "formation_energy_eV_per_atom": -0.349, "structure_is_by_analogy": true}, {"formula": "Ta", "space_group": "P-42_1m", "share_of_atoms": 0.25, "formation_energy_eV_per_atom": -0.01, "lies_below_the_elements_reference": true, "structure_is_from": "the Materials Project"}], "energy_above_that_mixture_meV_per_atom": 72}, "notes_on_the_results": {"notes": ["In a separate calculation of its elastic constants at 0 K, a strain lowered the structure's energy, so it came out mechanically unstable. These values are for it undistorted.", "No lower state came from starting with parallel or opposed spins."]}, "run_times": {"relaxation_and_ground_state": ["The learned potential PET-MAD, first guess at the structure, which DFT may not use (4 atoms): 11 s on 4 vCPUs (AMD EPYC).", "r²SCAN single point, 16 runs: from 5 s (4 atoms, 490 k-points, light settings) to 13 s (8 atoms, 256 k-points, spin-polarised, light settings) on 4 vCPUs (AMD EPYC), summing to 2.3 min.", "r²SCAN relaxation (4 atoms, 588 k-points, 6 steps): 12 s on 4 vCPUs (AMD EPYC).", "r²SCAN relaxation (4 atoms, 3,136 k-points, 4 steps): 9 s on 16 vCPUs (AMD EPYC).", "r²SCAN single point with band energies (4 atoms, 588 k-points, bands at 273 k-points): 9 s on 4 vCPUs (AMD EPYC).", "r²SCAN single point with density of states (4 atoms, 2,048 k-points): 12 s on 4 vCPUs (AMD EPYC).", "r²SCAN+SOC single point with density of states (4 atoms, 2,048 k-points): 11 s on 16 vCPUs (AMD EPYC).", "Together these used 17 vCPU-minutes."]}}